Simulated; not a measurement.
{"series": "AlH3(N(CH3)3)* → AlH3* + N(CH3)3* on RuAl(100)", "what_changes": "the layer that covers the face", "about": "These values are gathered from the members' own records, and the series may have further members that aren't given here. A pair of members is compared in the methods that have both. The methods disagree on it if two put it in opposite orders, each by more than any stated margin, and it's otherwise too close to tell if one is within that margin. Signs are counted likewise. A percentage is null where the mean size is within the margin. Agreement between methods doesn't show that they're right.", "quantities": [{"quantity": "the top above the free molecule, in eV", "methods_and_checks": ["Plane-wave PAW DFT. rev-vdW-DF2 made the structures and vibrations, from starts that learned potentials proposed, and r²SCAN+rVV10, optB88-vdW and RPBE are single points on those structures. optB88-vdW is close kin to rev-vdW-DF2, so their agreement shows little. RPBE has no dispersion, so it binds large fragments too weakly, to the slab and to each other. A star marks what is adsorbed. Energies are electronic, with no zero-point energy unless they say so. PET-MAD ran with D3 dispersion. A covered cell keeps its whole layer, and no barrier to getting through that is counted. Against 15 barriers of small molecules on Ru, Rh, Ir and NiAl, derived from measurements (three are those of functionals that match molecular beams, one of them RPBE), the mean absolute error was 0.41 eV (46% of the mean size) in rev-vdW-DF2, 0.50 (55%) in r²SCAN+rVV10, 0.35 (39%) in optB88-vdW and 0.16 (18%) in RPBE. On average rev-vdW-DF2 put the 7 from the gas 0.56 eV (77%) too low, the 5 splittings on the surface 0.29 eV (31%) too low and the 3 recombinations 0.28 eV (22%) too high. In rev-vdW-DF2, 29 differences between them of over 0.2 eV (0.87 on average) were 58% off, and 86% had the right sign. So rev-vdW-DF2 missed our pass mark (0.2 eV and 25%, with differences under 50% off and 85% right in sign). RPBE met it. Trends between faces are barely tested. No measured case had a halogen, a precursor or a large ligand, or was on Mo or a silicide. That check is of clean faces. Among spectators only two values were checked, water's binding among O on Ru and CO's barrier to burning among O on Rh (with 0.44 of a layer, against the measured 0.5), and the mean absolute error was 0.18 eV (20% of the mean size) in rev-vdW-DF2, 0.33 (37%) in r²SCAN+rVV10, 0.18 (21%) in optB88-vdW and 0.27 (30%) in RPBE. These are too few for a pass."], "members": [{"member": "none", "rev-vdW-DF2": -1.35, "r²SCAN+rVV10": -1.44, "optB88-vdW": -1.33}, {"member": "chd*, 3 in the cell, or 1.9 a nm² (chd is 1,3-cyclohexadiene, C6H8)", "note": "On the lowest proposed path DFT couldn't converge this step's saddle, so the barrier is only an estimate, which may be too high or too low. Its own record lists doubts.", "rev-vdW-DF2": -1.31, "r²SCAN+rVV10": -1.33, "optB88-vdW": -1.31, "RPBE": -0.71}, {"member": "dmbd*, 3 in the cell, or 1.9 a nm² (dmbd is 2,3-dimethylbutadiene, C6H10)", "note": "On the lowest proposed path DFT couldn't converge this step's saddle, so the barrier is only an estimate, which may be too high or too low.", "rev-vdW-DF2": -0.99, "r²SCAN+rVV10": -0.97, "optB88-vdW": -1.04, "RPBE": -0.41}, {"member": "PF3*, 2 in the cell, or 1.9 a nm²", "note": "On the lowest proposed path DFT couldn't converge this step's saddle, so the barrier is only an estimate, which may be too high or too low.", "rev-vdW-DF2": -1.23, "r²SCAN+rVV10": -1.34, "optB88-vdW": -1.24, "RPBE": -0.62}, {"member": "tmm*, 2 in the cell, or 1.9 a nm² (tmm is trimethylenemethane, C4H6)", "note": "In DFT a rough band between a minimum of the reactants and one of the products showed no saddle above both, so the top is the highest minimum on it. Its own record lists doubts.", "rev-vdW-DF2": -1.23, "r²SCAN+rVV10": -1.28, "optB88-vdW": -1.25, "RPBE": -0.43}, {"member": "(EtCp)*, 4 in the cell, or 2.5 a nm² (EtCp is ethylcyclopentadienyl, C7H9)", "note": "On the lowest proposed path DFT couldn't converge this step's saddle, so the barrier is only an estimate, which may be too high or too low. Its own record lists doubts. ", "rev-vdW-DF2": -0.86, "r²SCAN+rVV10": -1.18, "optB88-vdW": -0.9, "RPBE": 0.68}, {"member": "Me-amd*, 4 in the cell, or 2.5 a nm² (Me-amd is N,N'-dimethylacetamidinate, C4H9N2)", "note": "On the lowest proposed path DFT couldn't converge this step's saddle, so the barrier is only an estimate, which may be too high or too low. Its own record lists doubts.", "rev-vdW-DF2": -1.16, "r²SCAN+rVV10": -1.13, "optB88-vdW": -1.24, "RPBE": 0.07}, {"member": "acac*, 4 in the cell, or 2.5 a nm² (acac is acetylacetonate, C5H7O2)", "note": "Its own record lists doubts.", "rev-vdW-DF2": -0.75, "r²SCAN+rVV10": -1.15, "optB88-vdW": -0.89, "RPBE": 0.83}, {"member": "(Cp)*, 5 in the cell, or 3.1 a nm² (Cp is cyclopentadienyl, C5H5)", "note": "On the lowest proposed path DFT found no saddle, and its products relaxed straight back to the reactants. The path may rise further, so the barrier is a lower bound for it.", "rev-vdW-DF2": -0.39, "r²SCAN+rVV10": -0.41, "optB88-vdW": -0.46, "RPBE": 0.5}, {"member": "Cl*, 6 in the cell, or 5.6 a nm²", "note": "On the lowest proposed path DFT found no saddle, and its products relaxed straight back to the reactants. The path may rise further, so the barrier is a lower bound for it. Its own record lists doubts.", "rev-vdW-DF2": -1.84, "r²SCAN+rVV10": -2.07, "optB88-vdW": -1.82, "RPBE": -1.15}, {"member": "CO*, 8 in the cell, or 7.4 a nm²", "note": "On the lowest proposed path DFT couldn't converge this step's saddle, so the barrier is only an estimate, which may be too high or too low.", "rev-vdW-DF2": -1.15, "r²SCAN+rVV10": -1.3, "optB88-vdW": -1.2, "RPBE": -0.05}, {"member": "F*, 14 in the cell, or 13.0 a nm²", "note": "On the lowest proposed path DFT couldn't converge this step's saddle, so the barrier is only an estimate, which may be too high or too low. Its own record lists doubts. ", "r²SCAN+rVV10": -1.19, "optB88-vdW": -0.65, "RPBE": 0.58}, {"member": "Al*, 16 in the cell, or 14.9 a nm²", "note": "Its own record lists doubts.", "rev-vdW-DF2": -0.46, "r²SCAN+rVV10": -0.58, "optB88-vdW": -0.52, "RPBE": 0.17}, {"member": "Ru*, 24 in the cell, or 22.3 a nm²", "note": "Its own record lists doubts. ", "rev-vdW-DF2": -3.99, "r²SCAN+rVV10": -4.3, "optB88-vdW": -3.83, "RPBE": -2.69}]}]}